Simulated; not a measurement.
{"formula": "LaNiCu4", "space_group": "P-6m2", "property": "phonon-limited electrical resistivity", "method": {"name": "Harmonic phonons and their coupling to the electrons by linear response in r²SCAN, without spin–orbit coupling, and then the Boltzmann equation, whose result our own script scales to the converged plasma energy", "program": "dft", "known_error": "In our tests it gave 0.35 to 1.6 times the measured resistivities of 37 compounds, and typically 0.85 times."}, "notes": ["The mesh of phonons stands for a supercell 12 Å wide. The electrons' smearing of 0.4 eV, with which the phonons were calculated, can hide a weak charge-density wave. For the sums over the Fermi surface, the phonons and their coupling were interpolated onto a much denser mesh.", "The resistivity that is given without an axis is the inverse of the conductivity's mean over directions, the mean free path is a mean too, and the plasma energy a root mean square.", "In our tests on 20 superconductors, λ in r²SCAN was typically 1.5 times the value inferred from experiment."], "caution": "Some of these results are doubtful; see the notes after them.", "structure": {"cell": {"a": 5.079, "c": 4.053}, "sites": [["La", "1a", 0, 0, 0], ["Ni", "1c", "1/3", "2/3", 0], ["Cu", "1e", "2/3", "1/3", 0], ["Cu", "3k", 0.4988, 0.5012, 0.5]], "relaxed_in": "r²SCAN", "starting_structure": "a guess, made by putting other elements into another crystal's structure, and relaxing or resizing it with learned potentials"}, "values": {"resistivity_300K_microohm_cm": 22, "resistivity_by_axis_300K_microohm_cm": {"a": 32, "c": 13}, "resistivity_rise_300K_percent_per_K": 0.35, "resistivity_77K_microohm_cm": 4.0, "resistivity_of_8nm_wire_along_best_of_three_axes_300K_microohm_cm": 21, "current_weighted_mean_free_path_300K_nm": 7.1, "drude_lifetime_300K_fs": 14, "electronic_thermal_conductivity_by_wiedemann_franz_300K_W_per_m_K": 34, "plasma_energy_eV": 4.0, "plasma_energy_by_axis_eV": {"a": 3.2, "c": 5.3}, "root_mean_square_fermi_speed_1e6_m_per_s": 0.46, "states_of_both_spins_at_fermi_level_per_eV_per_atom": 0.45, "electron_phonon_coupling_lambda": 0.28, "transport_electron_phonon_coupling": 0.3, "phonon_energy_below_which_half_of_the_transport_coupling_lies_meV": 13, "phonon_energy_below_which_half_of_the_resistivity_at_77K_lies_meV": 12}, "ground_state": {"method": "r²SCAN", "program": "dft", "energy_above_hull_meV_per_atom": 0, "magnetic_order": "none"}, "notes_on_the_results": {"notes": ["The density of states is averaged over much less than 0.1 eV, and a mean over that range differs from it.", "In μΩ cm, the resistivity is 1207 times the transport coupling, λ_tr, over the square of the plasma energy in eV, times 0.97 for how fully 300 K excites the phonons, and times 1.00 for the rest: the current favours the states that scatter least, and the bands change within kT of the Fermi level. The rise with temperature and the value at 77 K are by Ziman's formula, which at 77 K lay 10 to 80% above the full Boltzmann equation in our tests.", "The wire is a square one along c, the best of three directions at right angles, whose walls scatter every electron diffusely. Wires in other directions may differ: in our two tests on cubic metals, they gave up to 7% more in NiAl, and about twice as much in ReO₃.", "The mean free path isn't scaled to the converged plasma energy, and its convergence with the mesh for the Fermi surface wasn't checked. With an eighth of the points on the mesh for the Fermi surface, the resistivity comes out within 1%, and the wire's differs by under 1%. The full mesh's density of states is within 3% of the converged one. The phonons' own mesh wasn't refined. The phonons were calculated directly at none of the wavevectors that would double the primitive cell, so an instability there could be missed."]}, "run_times": {"this_property": ["r²SCAN single point, 2 runs (6 atoms): 7 s (150 k-points) and 21 s (1,200 k-points) on 4 vCPUs (Intel Xeon).", "r²SCAN relaxation (6 atoms, 576 k-points, 2 steps): 14 s on 4 vCPUs (Intel Xeon).", "r²SCAN DFPT electron–phonon coupling with its ground state, Boltzmann resistivity and Eliashberg equations (6 atoms, 9×9×9 k-mesh, 3×3×3 q-mesh, 20×20×20 fine k- and q-mesh): 7.2 min on 60 vCPUs (AMD EPYC).", "Together these used 7.3 vCPU-hours."]}}